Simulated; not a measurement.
{"formula": "Cu2SiSeS2", "space_group": "Imm2", "property": "Seebeck coefficient against doping and temperature", "of": {"carriers": "holes"}, "method": {"name": "Boltzmann equation at a constant relaxation time, on HSE06's bands with spin–orbit coupling, as our own script fitted them to its levels and r²SCAN's", "program": "The DFT code and BoltzTraP2 26.3.1", "known_error": "In our tests on 16 doped crystals with gaps under 1 eV in r²SCAN, it missed 66 measured coefficients by 20 μV/K in the median, and nine in ten by under 70."}, "notes": ["BoltzTraP2 interpolated the bands from 426 k-points that symmetry leaves distinct, and misses further points near the edges by about 1 meV.", "Each mass is that of one parabolic band with as many holes and the same conductivity or Seebeck coefficient.", "While one sign of carrier conducts, the coefficient depends on how the relaxation time changes with energy, and not on its length. The second set of values has scattering in proportion to the density of states, which in doped crystals missed measurements by more, nearly always falling short, and sometimes had the wrong sign.", "The highest power factor is sought among the dopings of 10¹⁷ to 10²¹ per cm³ that give the coefficient the carriers' own sign, and leave the Fermi level within 0.5 eV of the gap.", "Doping only moves the Fermi level in the static crystal's bands, which is crude at 10²¹ per cm³. Phonon drag and polarons are left out, and whether the crystal can be so doped or so heated isn't calculated.", "The remaining notes are on the crystal's structure and ground state.", "r²SCAN puts Cu's and Ag's filled d levels too high, so such a compound's gap is typically 0.6 to 1.1 eV too narrow, and can close."], "caution": "Some of these results are doubtful; see the notes after them.", "structure": {"cell": {"a": 3.745, "b": 11.056, "c": 5.371}, "sites": [["Cu", "4d", 0, 0.3252, 0], ["Si", "2a", 0, 0, 0.0602], ["Se", "2b", 0, 0.5, 0.2856], ["S", "4d", 0, 0.1631, 0.2632]], "relaxed_in": "r²SCAN", "starting_structure": "a calculated one, made by putting other elements into a structure from the Materials Project or the Crystallography Open Database and relaxing it with the learned potential PET-OMat"}, "values": {"net_doping_per_cm3": [1e+18, 1e+19, 1e+20, 1e+21], "seebeck_coefficient_microvolt_per_K": {"300 K": [567, 369, 173, 30], "600 K": [630, 432, 234, 65], "900 K": [656, 473, 276, 101]}, "seebeck_coefficient_with_scattering_by_density_of_states_microvolt_per_K": {"300 K": [550, 353, 162, 12], "600 K": [612, 413, 216, 33], "900 K": [619, 445, 247, 56]}, "seebeck_coefficient_by_axis_microvolt_per_K": {"a": {"300 K": [566, 368, 172, 27], "600 K": [627, 429, 231, 59], "900 K": [648, 468, 270, 93]}, "b": {"300 K": [661, 462, 255, 62], "600 K": [725, 527, 326, 153], "900 K": [699, 612, 416, 242]}, "c": {"300 K": [568, 370, 176, 36], "600 K": [635, 437, 240, 73], "900 K": [675, 480, 283, 108]}}, "conductivity_over_relaxation_time_1e18_per_ohm_m_s": {"300 K": [0.04, 0.39, 3.8, 28], "600 K": [0.035, 0.35, 3.4, 27], "900 K": [0.032, 0.32, 3.1, 25]}, "conductivity_over_relaxation_time_by_axis_1e18_per_ohm_m_s": {"a": {"300 K": [0.088, 0.88, 8.5, 59], "600 K": [0.078, 0.78, 7.6, 56], "900 K": [0.07, 0.69, 6.7, 52]}, "b": {"300 K": [0.00041, 0.0042, 0.051, 1.3], "600 K": [0.00076, 0.0076, 0.083, 1.5], "900 K": [0.0012, 0.012, 0.12, 2.0]}, "c": {"300 K": [0.03, 0.3, 2.9, 23], "600 K": [0.027, 0.27, 2.7, 23], "900 K": [0.025, 0.25, 2.5, 22]}}, "undoped_seebeck_coefficient_microvolt_per_K": {"600 K": -416, "900 K": -326}, "undoped_seebeck_coefficient_with_scattering_by_density_of_states_microvolt_per_K": {"600 K": -704, "900 K": -473}, "undoped_seebeck_coefficient_by_axis_microvolt_per_K": {"a": {"600 K": -483, "900 K": -393}, "b": {"600 K": -1126, "900 K": -730}, "c": {"600 K": 459, "900 K": 338}}, "undoped_conductivity_over_relaxation_time_1e18_per_ohm_m_s": {"600 K": 6.2e-05, "900 K": 0.0064}, "undoped_conductivity_over_relaxation_time_by_axis_1e18_per_ohm_m_s": {"a": {"600 K": 0.00015, "900 K": 0.016}, "b": {"600 K": 1.4e-05, "900 K": 0.0013}, "c": {"600 K": 2.3e-05, "900 K": 0.0023}}, "undoped_carriers_of_each_sign_per_cm3": {"600 K": 580000000000000.0, "900 K": 6.3e+16}, "fermi_level_below_the_valence_band_top_eV": {"300 K": [-0.11, -0.05, 0.02, 0.21], "600 K": [-0.27, -0.15, -0.02, 0.2], "900 K": [-0.45, -0.27, -0.08, 0.18]}, "conductivity_mass_in_electron_masses": {"300 K": [0.71, 0.72, 0.74, 1.0], "600 K": [0.8, 0.8, 0.82, 1.1], "900 K": [0.89, 0.89, 0.91, 1.1]}, "seebeck_mass_in_electron_masses": {"300 K": [1.8, 1.8, 1.6, 0.99], "600 K": [1.4, 1.4, 1.4, 1.1], "900 K": [1.3, 1.3, 1.3, 1.2]}, "highest_power_factor_over_relaxation_time_1e10_W_per_m_K2_s": {"300 K": 11, "600 K": 21, "900 K": 31}, "doping_at_that_power_factor_per_cm3": {"300 K": 1e+20, "600 K": 2e+20, "900 K": 4e+20}, "seebeck_coefficient_at_that_power_factor_microvolt_per_K": {"300 K": 170, "600 K": 174, "900 K": 169}, "gap_of_these_bands_eV": 1.26}, "ground_state": {"method": "r²SCAN", "program": "dft", "energy_above_hull_meV_per_atom": 5, "magnetic_order": "none"}, "notes_on_the_results": {"notes": ["The bands are r²SCAN's, corrected by a fit to HSE06's own levels at 61 k-points. Near the edges the fit misses a point that is left out of it by about 2 meV, on average.", "The bands have a gap of 1.26 eV, against a gap of 0.50 eV in r²SCAN with spin–orbit coupling.", "Within 0.3 eV of their top, the valence bands have maxima at Γ (one valley).", "The undoped crystal's own electrons and holes change the coefficient by 10 μV/K or more up to 10¹⁸ per cm³ at 900 K, and the second set's often at heavier doping and lower temperature too. Those values hang on the gap, and on giving electrons and holes the same relaxation time.", "The undoped values hang on the gap, and the coefficient above all on the assumption that electrons and holes have the same relaxation time. At 600 and 900 K they hold only for a perfect crystal, since a real one's defects can outnumber so few carriers. At 600 K the coefficient can be tens of μV/K off, since the sums count no state over 18 kT from the Fermi level. At 300 K the gap is too wide for the sums to give them.", "The values without an axis are for grains of all orientations side by side. It can conduct under 5% as well along b as it does at best, so the coefficient there is of little use, and a few carriers of the other sign can set it."]}, "run_times": {"this_property": ["r²SCAN+SOC single point with band energies, 4 runs (6 atoms, 160 k-points): from 14 s (bands at 65 k-points) to 23 s (bands at 187 k-points) on 16 vCPUs (AMD EPYC), summing to 66 s.", "r²SCAN+SOC single point with band energies, 4 runs (6 atoms, 160 k-points): from 21 s (bands at 8 k-points) to 26 s (bands at 20 k-points) on 4 vCPUs (AMD EPYC), summing to 97 s.", "Gaussian-process model of a hybrid's correction to the bands, 3 runs: 2 s each on 4 vCPUs (AMD EPYC), summing to 6 s.", "HSE06+SOC single point with band energies, 2 runs (6 atoms, 48 k-points, light settings): 95 s (bands at 26 k-points) and 1.8 min (bands at 20 k-points) on 16 vCPUs.", "BoltzTraP2, band interpolation and Boltzmann transport (6 atoms, 8 bands, 426 irreducible k-points): 20 s on 4 vCPUs (AMD EPYC).", "BoltzTraP2, band interpolation and search for valleys (6 atoms, 8 bands, 426 irreducible k-points): 18 s on 4 vCPUs (AMD EPYC).", "Together these used 82 vCPU-minutes."]}}